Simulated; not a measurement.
{"formula": "CaRh2Sn", "space_group": "Fm-3m", "property": "Raman spectrum", "method": {"name": "harmonic modes at Γ, from force constants by perturbation theory in r²SCAN", "program": "The DFT code, with our own scripts for the modes and their symmetries", "known_error": "In our tests on 8 metals, half of 23 measured Raman lines were met within 2.1%, but three were 13 to 15% off."}, "notes": ["The lines' areas aren't calculated.", "The k-points can move a metal's low modes far: in our tests a denser mesh raised one by half in one metal, and made a large imaginary one real in another.", "The values leave out spin–orbit coupling."], "caution": "Some of these results are doubtful; see the notes after them.", "values": {"lines_allowed_by_symmetry": 1, "strongest_line_cm-1": 142, "strongest_line_percent_of_area": null, "strongest_line_efficiency_1e-9_per_cm_per_sr": null, "total_efficiency_1e-9_per_cm_per_sr": null, "lines": [{"frequency_cm-1": 142, "symmetry": "T2g", "kinetic_energy_and_motion": "Rh 100%"}], "optical_modes_by_where_symmetry_allows_them": {"Raman": "T2g", "infrared": "2T1u"}}, "structure": {"cell": {"a": 6.537}, "sites": [["Ca", "4a", 0, 0, 0], ["Rh", "8c", 0.25, 0.25, 0.25], ["Sn", "4b", 0.5, 0.5, 0.5]], "relaxed_in": "r²SCAN", "starting_structure": "a calculated one from the Open Quantum Materials Database"}, "ground_state": {"method": "r²SCAN", "program": "dft", "energy_above_hull_meV_per_atom": 30, "magnetic_order": "none"}, "notes_on_the_results": {"notes": ["In r²SCAN the crystal has no gap, so any laser would be in resonance.", "A separate calculation of its harmonic spectrum, by frozen waves, found no imaginary mode at its own wavevectors.", "The remaining notes are on the crystal's structure and ground state.", "Another structure of this formula, one built by analogy with a form of CaRh₂Si, in space group P6_3/mmc, lies 22 meV per atom below the crystal."]}, "run_times": {"this_property": ["r²SCAN DFPT Γ-point phonons with their ground state (4 atoms, 14×14×14 k-mesh): 2.5 min on 16 vCPUs (Intel Xeon)."]}}